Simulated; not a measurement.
{"formula": "V4SnC2P", "space_group": "P-6m2", "property": "Mössbauer parameters", "of": {"nucleus": "119Sn"}, "method": {"name": "r²SCAN", "program": "dft", "known_error": "In our tests its isomer shifts missed 27 measured ones by 0.12 mm/s on average, and its splittings were typically a quarter off, and too large for tin(II)."}, "notes": ["The parameters are for atoms at rest. Velocities are for the γ ray of 23.87 keV. The splitting has the sign of eQVzz, for the excited level's tabulated quadrupole moment Q of −132 mb (Stone, IAEA, INDC(NDS)-0833, 2021).", "The hyperfine field rests on the calculated magnetic order, leaves out its orbital and dipolar parts, and isn't given as a value. At Sb in Pd₂MnSb it was 15% too large (Phys. Rev. C 13, OSTI 7362589).", "The isomer shift is against CaSnO₃ or SnO₂, from the density at the nucleus by a straight line that is fitted to the measured shifts of 27 sites. How well it ranks similar crystals hasn't been tested.", "Spin–orbit coupling is left out, which can move the gradients at and beside Sn. In our tests it moved some heavy elements' by next to nothing, and Bi's in Bi₂Se₃ by over half.", "The gradients are those of the magnetic state, whose order, uneven filling of the orbitals or slight distortion can give a site a gradient or an asymmetry that the structure's symmetry forbids.", "The remaining notes are on the crystal's structure and ground state.", "r²SCAN puts grey tin, the reference for Sn, about 0.1 eV per atom too far below white tin, the metal (against the real difference in Mehl et al., arXiv:2010.07168). So a metal's formation energy can be about 0.1 eV too high for each Sn atom, as our fit to measured intermetallics also finds, with a wide scatter. That changes its energy above the hull only where elemental Sn is a competing phase.", "r²SCAN can give a metal moments that are too large, or that the real one lacks, and can choose the wrong order."], "caution": "The crystal's structure or ground state is in some doubt; see the notes after the results.", "structure": {"cell": {"a": 3.069, "c": 11.993}, "sites": [["V", "2g", 0, 0, 0.3645], ["V", "2h", "1/3", "2/3", 0.189], ["Sn", "1a", 0, 0, 0], ["C", "2i", "2/3", "1/3", 0.2718], ["P", "1d", "1/3", "2/3", 0.5]], "relaxed_in": "r²SCAN", "starting_structure": "a calculated one from the Open Quantum Materials Database"}, "values": {"sites": {"Sn": {"isomer_shift_mm_per_s": 1.97, "quadrupole_splitting_mm_per_s": 2.22, "Vzz_1e21_V_per_m2": -26.8, "asymmetry": 0.04, "Vzz_axis": "along c", "contact_hyperfine_field_T": null}}}, "ground_state": {"method": "r²SCAN", "program": "dft", "energy_above_hull_meV_per_atom": 73, "magnetic_order": "antiferromagnetic"}, "notes_on_the_results": {"notes": ["At Sn the calculation gives a contact hyperfine field of size 5.8 T.", "By Löwdin's projections, Sn's valence shell holds 1.43 s and 2.87 p electrons, of which the p orbital along the axis of Vzz holds 1.21 electrons, and the two across it 0.83 each on average. These counts move charge from anions to cations, so they compare only between sites with like neighbours, and to about 0.03 electron. In our tests such counts followed large changes of a gradient, but not always those of about 10%. In a few test crystals an s electron was worth about +3.6 mm/s of shift, and a p electron −0.4.", "The remaining notes are on the crystal's structure and ground state.", "In its magnetic order, a distortion shifts atoms by up to 0.01 Å, which is averaged out in the structure that is given."]}, "run_times": {"this_property": ["r²SCAN single point with electric field gradients, 2 runs (16 atoms, spin-polarised): 73 s (432 k-points) and 87 s (936 k-points) on 16 vCPUs (Intel Xeon).", "r²SCAN single point (16 atoms, 640 k-points, spin-polarised): 2.5 min on 16 vCPUs (Intel Xeon).", "Together these used 83 vCPU-minutes."]}}